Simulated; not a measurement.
{"formula": "Bi2GeO5", "space_group": "Cmc2_1", "property": "point defect", "of": {"defect": "Pb on Bi's site"}, "method": {"name": "r²SCAN supercell at one k-point, searched from several starting structures in PBEsol, corrected for its size, and set against HSE06's band edges, with the energies of the states that are stable or nearly so from a larger supercell of 144 atoms", "program": "VASP 6.6.1, with our DFT code for the band edges and the permittivity, and pydefect 0.10.1 for the correction", "known_error": "Twenty-four acceptors' levels were 0.26 eV from measured ones on average, and mostly too deep; formation energies were 0.5 eV off for Schottky and Frenkel pairs, nearly all in halides, and a like calculation of neutral oxygen vacancies was 0.8 eV off; those tests had no larger supercell, with which 21 acceptors' error fell from 0.22 to 0.16 eV."}, "notes": ["Charges from +1 to −1 were calculated, in a supercell of 64 atoms whose images lie 9.9 Å apart. There, at one mean-value k-point, away from Γ, VASP relaxed 17 defect structures with PBEsol, and then, with r²SCAN, the best at each charge that the defect held. A relaxation stops, often at its first step in the second functional, once it is predicted to gain under 4 meV more in the first or 8 meV in the second, and that gain is counted. One that runs out of steps may have up to 50 meV left. The size correction (after Kumagai and Oba) uses a static permittivity of 21 to 41 by axis.", "Spin–orbit coupling is left out, and could move a level in the 6p shell of Pb by half an eV or more, though hardly one in its 6s shell.", "Only the nearest neighbours are listed, so longer bonds may be left out. In such a compound of Bi, HSE06's gap may be too wide as well as too narrow, and the levels' depths err with it. The edges' error also passes into the formation energies of charged states, and of those with a shallow or localised carrier.", "The remaining notes are on the crystal's structure and ground state.", "With spin–orbit coupling a gap in r²SCAN is usually too narrow, so it needn't be nearer the real one than the gap without."], "caution": "Some of these results are doubtful; see the notes after them.", "structure": {"cell": {"a": 15.722, "b": 5.519, "c": 5.401}, "sites": [["Bi", "8b", 0.1684, 0.2193, 0], ["Ge", "4a", 0, 0.3138, 0.4578], ["O", "4a", 0, 0.4163, 0.7719], ["O", "8b", 0.0959, 0.1682, 0.4065], ["O", "8b", 0.2481, 0.0146, 0.7236]], "relaxed_in": "r²SCAN", "starting_structure": "a calculated one from the Materials Project"}, "values": {"host_band_gap_eV": 3.76, "stable_charges": [1, -1], "further_charges_may_be_stable": true, "transition_levels": [{"charges": "+1/-1", "above_valence_band_eV": 1.17, "below_conduction_band_eV": 2.6}], "formation_energy_with_fermi_level_at_valence_band_top_eV": {"+1": -0.01, "-1": 2.32}, "formation_energy_with_fermi_level_in_mid_gap_eV": 0.44, "growth_for_these_energies": {"favours_the_defect": "most", "chemical_potentials_from_elements_at_0_K_eV": {"Pb": -1.4, "Bi": -1.62}, "in_equilibrium_with": ["the phases into which the crystal would decompose, in its place", "O₂ gas at 1000 K and 1 bar", "solid Bi₄Ge₃O₁₂ from the Materials Project", "solid PbO from the Materials Project"]}}, "ground_state": {"method": "r²SCAN", "program": "our DFT code", "energy_above_hull_meV_per_atom": 9, "magnetic_order": "none"}, "notes_on_the_results": {"notes": ["Aligned by the mean electrostatic potential, HSE06's valence-band top lies 0.54 eV below r²SCAN's, and its conduction-band bottom 0.26 eV above r²SCAN's, whose gap is 2.97 eV with the supercell's settings. These values leave out spin–orbit coupling, which narrows the ground state's gap by 0.27 eV. Unless it is said below, a deep level stays put while those edges move, so its depth changes by that edge's shift.", "With r²SCAN, VASP also relaxed the states that are stable or nearly so in a larger supercell, of 144 atoms whose images lie 12.6 Å apart, and corrected them likewise. That changed their energies by +0.01 eV at +1, +0.01 eV at 0, −0.01 eV at 0 with the hole trapped and +0.02 eV at −1. The results include those changes, while the structures, the relaxation that follows a capture and any other state's energy are the first cell's. Counting from the valence-band top, the first cell alone gave (+1/−1) at 1.16 eV.", "The level (+1/−1) takes more than one electron at once, but there the charge 0 lies 0.05 eV higher with its hole self-trapped (and its self-interaction taken out), so near that a negative U isn't shown.", "At a charge of −1, it has 6 O at 2.37 to 2.65 Å, where Bi had 6 O at 2.17 to 2.57 Å. At a charge of +1, it has 6 O at 2.16 to 2.35 Å, where Bi had 6 O at 2.17 to 2.57 Å.", "These energies put the crystal 9 meV per atom above its competing phases of other formulas, which is within the functional's error, so it is taken as level with them, which narrows the chemical potentials' range or fixes them.", "The following capture's numbers are only for information, and aren't settled, since one of its two states is never stable. At a charge of 0 the defect can capture an electron from the conduction-band bottom, which frees 2.65 eV. The atoms then move, by 4.1 amu^½ Å in mass-weighted distance, and give 1.02 eV to phonons, so the emission peaks at 1.63 eV. Of that relaxation, 0.35 eV is the correction for the cell's size, mostly for the ions' polarisation beyond it. The motion and its forces are only those within the cell. By the forces that set off that motion, the phonons' mean energy is 51 meV, and so the Huang–Rhys factor is 20. That makes the band 0.54 eV wide at half its height in the cold, and 0.62 eV at 300 K. The two states' parabolas cross 0.65 eV up, which is the classical barrier to capture without light. Any error in HSE06's gap passes into these energies. This capture is at the level (0/−1), 1.11 eV above the valence-band top and 2.65 eV below the conduction-band bottom. That isn't among the levels above, since the state at a charge of 0 misses being stable by 0.05 eV where it comes nearest. In that state the hole traps itself. 36% of its orbital is on one Pb, with 45% in all on five O nearby. The Pb's 6 bonds to O, of 2.37 to 2.65 Å, shorten by between 0.10 and 0.20 Å. The Pb moves 0.23 Å relative to those neighbours.", "With the Fermi level at the valence-band top, the formation energy is 1.21 eV at a charge of 0. By these runs that charge is never stable.", "O₂ is taken as no richer than at 1000 K and 1 bar, and all else is at 0 K. With the Fermi level less than 0.01 eV above the valence-band top, or less than 1.44 eV below the conduction-band bottom, its energy is below zero, so it would form until it had pushed the Fermi level back.", "The remaining notes are on the crystal's structure and ground state.", "Learned potentials relaxed some other structures of this formula and put them higher, and DFT didn't calculate them, so one may still be lower.", "Without spin–orbit coupling, a wide gap in r²SCAN of an oxide of Bi is typically within about 10% of the measured edge of absorption."]}, "run_times": {"this_property": ["Our DFT code, r²SCAN single point (16 atoms, 36 k-points): 23 s on 4 vCPUs (Intel Xeon).", "Our DFT code, HSE06 single point with band energies (16 atoms, 24 k-points, bands at 2 k-points): 41 s on 16 vCPUs (AMD EPYC).", "Our DFT code, r²SCAN single point with band energies (16 atoms, 100 k-points, bands at 4 k-points): 21 s on 4 vCPUs (AMD EPYC).", "Our DFT code, r²SCAN DFPT Γ-point phonons, permittivity and Born charges with their ground state (16 atoms, 36 k-points, further k-points of its own for the field's response): 37 s on 16 vCPUs (AMD EPYC).", "Our DFT code, r²SCAN DFPT Γ-point phonons with their ground state (16 atoms, 200 k-points): 93 s on 16 vCPUs (AMD EPYC).", "pydefect, finite-size charge corrections, 26 runs: 2 to 4 s each on 4 vCPUs (AMD EPYC), summing to 61 s.", "Its runs, timed or not, include those on the perfect crystal, and any on an element, but not those behind its hull of competing phases."]}}